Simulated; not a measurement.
{"formula": "Nb2O5", "space_group": "C2/c", "property": "a dopant's or impurity's charge states, levels and formation energy", "of": {"defect": "Mg on Nb's site"}, "series": ["Guests on Nb's site in Nb2O5 (C2/c)", "Mg on Nb's site in different crystals"], "results": {"r²SCAN": {"method": {"name": "r²SCAN supercell at one k-point, searched from several starting structures in PBEsol, corrected for its size, and set against HSE06's band edges, with the energies of the states that are stable or nearly so from a larger supercell of 168 atoms", "program": "VASP 6.6.1 for the supercells and the alignment of the band edges, and our DFT code for the host's permittivities, gap in HSE06 and competing phases, with our own scripts for the search, the relaxations and the size correction", "known_error": "As it's run here, against 16 measured levels of s and p elements on a site (12 in Si or Ge), this method was 0.09 eV off on average, or 7% of the gap (34% at worst), where guessing mid-gap is 31% off. That passed our mark. It gave no value for 2 more. The tests of the method as it's run here weren't blind: the calculation, and our rules for which values count, were refined after results on those cases had been seen, though nothing was fitted to them. Formation energies were checked only for 8 interstitial 3d metals in Si, and were 0.43 eV (16%) from measured ones on average, and mostly too low.", "formation_energies": "They are VASP's, all raised by 0.47 eV, which is our DFT code's difference from it on single points at a charge of −3, each with its own elements. That is because VASP's PAW files here are lighter. At a charge of −1 the shifted energy still lies about 0.12 eV below our DFT code's. The codes' difference can change with the guest's valence and bonds, so at another charge most of that shift may not apply."}, "values": {"host_band_gap_in_HSE06_eV": 4.06, "stable_charges": [-1, -3], "further_charges_may_be_stable": true, "transition_levels": [{"charges": "-1/-3", "above_valence_band_eV": 1.29, "below_conduction_band_eV": 2.77}], "formation_energy_with_fermi_level_at_valence_band_top_eV": {"-1": 6.67, "-3": 9.26}, "formation_energy_with_fermi_level_in_mid_gap_eV": 3.17, "growth_for_these_energies": {"favours_the_defect": "most", "chemical_potentials_from_elements_at_0_K_eV": {"Mg": -5.62, "Nb": -7.36}, "in_equilibrium_with": ["O₂ gas at 1000 K and 1 bar", "solid MgNb₂O₆ from the Materials Project"]}}, "bader_charges": {"method": "Bader's partition of r²SCAN's density in our DFT code, on VASP's structures and spins, in units of e. They are usually much smaller than formal charges.", "by_the_cell's_charge": {"−1": {"guest": 1.77, "atom_that_it_replaces": 2.88, "nearest_neighbours": [{"element": "O", "count": 6, "mean_charge": -1.03, "in_the_perfect_crystal": -1.17}]}, "−3": {"guest": 1.77, "atom_that_it_replaces": 2.88, "nearest_neighbours": [{"element": "O", "count": 6, "mean_charge": -1.18, "in_the_perfect_crystal": -1.17}]}}}, "second_code": {"method": "Our DFT code repeated the stable states in r²SCAN as single points on VASP's structures and spins, with its own PAW files and its own energies of the elements. It then searched each for a lower electronic state, with the spin free and the atoms held. The structures, the band edges, any change in a larger supercell and any hydrogen-like estimate are taken from the first calculation, so those aren't checked.", "levels_above_valence_band": {"(−1/−3)": {"VASP_eV": 1.29, "dft_eV": 1.23, "difference_as_percent_of_the_gap": -1.5}}, "formation_energy_from_the_elements_in_mid_gap": {"dft_eV": 4.92, "difference_as_percent": 10.7}, "search_by_charge": {"−1": "It found no state more than 0.05 eV lower.", "−3": "It found no state more than 0.05 eV lower."}}}, "HSE06": {"method": {"name": "HSE06 supercell at one k-point, with the atoms relaxed from where r²SCAN left them after a search in PBEsol, and corrected for its size, with r²SCAN's changes of energy in a larger supercell of 168 atoms", "program": "Our DFT code, after the semilocal runs in VASP 6.6.1, with our own scripts for the search, the relaxations and the size correction", "known_error": "As it's run here, against 18 measured levels of s and p elements on a site (13 in Si or Ge), this method was 0.08 eV off on average, or 9% of the gap (36% at worst), and mostly too high, where guessing mid-gap is 32% off. That passed our mark. The tests of the method as it's run here weren't blind: the calculation, and our rules for which values count, were refined after results on those cases had been seen, though nothing was fitted to them."}, "values": {"host_band_gap_eV": 4.08, "stable_charges": null, "transition_levels": [{"charges": "0/-1", "above_valence_band_eV": null, "below_conduction_band_eV": null}, {"charges": "-1/-2", "above_valence_band_eV": 1.27, "below_conduction_band_eV": 2.81}, {"charges": "-2/-3", "above_valence_band_eV": 1.43, "below_conduction_band_eV": 2.65}], "capture_of_a_carrier": {"charge_before": -2, "captures": "electron", "zero_phonon_line_eV": 2.65, "relaxation_energy_eV": 1.93, "mean_phonon_energy_meV": 56, "huang_rhys_factor": 34.6, "classical_barrier_to_nonradiative_capture_eV": 0.07, "emission_peak_if_radiative_eV": null, "emission_width_at_300_K_eV": null}}}, "DD-RSH-CAM": {"method": {"name": "DD-RSH-CAM supercell at one k-point, with the atoms relaxed from where r²SCAN left them after a search in PBEsol, and from its own state with a further hole, and corrected for its size, with r²SCAN's changes of energy in a larger supercell of 168 atoms", "program": "Our DFT code, after the semilocal runs in VASP 6.6.1, with our own scripts for the search, the relaxations and the size correction", "known_error": "As it's run here, against 16 measured levels of s and p elements on a site (13 in Si or Ge), this method was 0.10 eV off on average, or 10% of the gap (42% at worst), and mostly too high, where guessing mid-gap is 31% off. That passed our mark. It gave no value for 2 more. The tests of the method as it's run here weren't blind: the calculation, and our rules for which values count, were refined after results on those cases had been seen, though nothing was fitted to them."}, "values": {"host_band_gap_eV": 4.82, "stable_charges": null, "transition_levels": [{"charges": "0/-1", "above_valence_band_eV": null, "below_conduction_band_eV": null}, {"charges": "-1/-2", "above_valence_band_eV": 1.65, "below_conduction_band_eV": 3.17}, {"charges": "-2/-3", "above_valence_band_eV": 2.23, "below_conduction_band_eV": 2.58}], "capture_of_a_carrier": {"charge_before": -2, "captures": "electron", "zero_phonon_line_eV": 2.58, "relaxation_energy_eV": 2.12, "mean_phonon_energy_meV": 56, "huang_rhys_factor": 37.5, "classical_barrier_to_nonradiative_capture_eV": 0.03, "emission_peak_if_radiative_eV": null, "emission_width_at_300_K_eV": null}}}}, "formation_energy_from_the_elements_in_mid_gap": {"about": "The guest comes from its element at 0 K, and any atom that it replaces returns to its own, so no compound limits their chemical potentials. The Fermi level is in the middle of HSE06's gap, and each method has its own lowest charge there. The elements have r²SCAN's structures and magnetic orders in each method, but for weak moments and moves worth under 0.05 eV, and any change that r²SCAN found in a larger supercell is added in each, unless the notes on HSE06 say otherwise. Unless it's noted otherwise, the r²SCAN and rev-vdW-DF2 values are VASP's, shifted by our DFT code's difference from it on single points in r²SCAN. The HSE06 value comes from the same code and supercells as its levels, with no dispersion forces. The rev-vdW-DF2 value comes from single points in VASP on r²SCAN's structures and spins, at each charge within 0.5 eV of the lowest in r²SCAN. HSE06's and rev-vdW-DF2's formation energies haven't been checked against measurements. The shift of VASP's values is 0.47 eV upwards.", "r²SCAN": {"program": "VASP, shifted towards our DFT code", "charge": -3, "energy_eV": 4.92}, "HSE06": {"no_value": "It isn't settled in this method."}, "rev-vdW-DF2": {"program": "VASP, shifted towards our DFT code", "charge": -3, "energy_eV": 4.48}, "agreement": {"on_the_sign": "they agree", "spread_eV": 0.44, "spread_as_percent_of_the_mean_size": 9}}, "explaining_quantities": {"about": "These are for the first supercell, and the charges that came out stable, except those whose energy is only an estimate. Each functional relaxes from the last one's structure, and stops once it's predicted to gain under 8 meV more (16 in r²SCAN, after its first step), so distances may be a few hundredths of an Å off its own minimum, or still the last one's. One k-point can split bonds that should be equal, by as much as 6% for a soft centre in a narrow gap, and so a splitting of that size doesn't show a real distortion. A guest's move off its site may be false too. Orbitals are Kohn–Sham ones at the supercell's one k-point, which misses the band edges, and count from that functional's own valence-band top with no correction for the cell's charge, so they aren't transition levels. The nearest atoms needn't all be bonded.", "host_band_edges_on_r²SCAN's_structure_with_the_mean_potentials_aligned": {"r²SCAN": {"valence_band_top_eV": 0.0, "conduction_band_bottom_eV": 3.01}, "HSE06": {"valence_band_top_eV": -0.7, "conduction_band_bottom_eV": 3.36}}, "host_static_permittivity_in_r²SCAN_principal_values": [17.1, 30.3, 58.0], "r²SCAN": {"moments_and_shares": "within VASP's atomic spheres", "nearest_atoms_of_the_replaced_atom_Å": {"O": [1.82, 1.93, 1.96, 2.06, 2.13, 2.23]}, "by_charge": {"-1": {"nearest_atoms_Å": {"O": [1.94, 1.98, 1.99, 2.1, 2.14, 2.2]}, "guest_off_its_site_Å": 0.18, "largest_move_of_a_host_atom_Å": 0.71, "the_cell's_moment_μB": 0, "highest_filled_orbital": {"eV": 0.05, "percent_on_the_guest": 0}, "lowest_empty_orbital": {"eV": 3.03, "percent_on_the_guest": 0}}, "-3": {"nearest_atoms_Å": {"O": [1.98, 2.0, 2.05, 2.08, 2.12, 2.15]}, "guest_off_its_site_Å": 0.13, "largest_move_of_a_host_atom_Å": 0.26, "the_cell's_moment_μB": 0, "highest_filled_orbital": {"eV": 0.01, "percent_on_the_guest": 0}, "lowest_empty_orbital": {"eV": 3.07, "percent_on_the_guest": 0}}}}, "HSE06": {"moments_and_shares": "Hirshfeld's and Voronoi's, in our DFT code", "nearest_atoms_of_the_replaced_atom_Å": {"O": [1.78, 1.91, 1.94, 2.07, 2.12]}, "by_charge": {"-1": {"is_settled": false, "nearest_atoms_Å": {"O": [1.95, 2.0, 2.01, 2.11, 2.16, 2.22]}, "guest_off_its_site_Å": 0.2, "largest_move_of_a_host_atom_Å": 0.71, "the_cell's_moment_μB": 0, "highest_filled_orbital": {"eV": 0.01, "percent_on_the_guest": 0}, "lowest_empty_orbital": {"eV": 4.23, "percent_on_the_guest": 0}}, "-2": {"is_settled": false, "nearest_atoms_Å": {"O": [2.02, 2.02, 2.08, 2.11, 2.12, 2.16]}, "guest_off_its_site_Å": 0.18, "largest_move_of_a_host_atom_Å": 0.18, "the_cell's_moment_μB": 1, "moment_on_the_guest_μB": 0.01, "highest_filled_orbital": {"eV": -0.12, "percent_on_the_guest": 0}, "lowest_empty_orbital": {"eV": 3.0, "percent_on_the_guest": 1}}, "-3": {"is_settled": false, "nearest_atoms_Å": {"O": [1.99, 2.02, 2.08, 2.11, 2.16, 2.16]}, "guest_off_its_site_Å": 0.12, "largest_move_of_a_host_atom_Å": 0.25, "the_cell's_moment_μB": 0, "highest_filled_orbital": {"eV": -0.04, "percent_on_the_guest": 0}, "lowest_empty_orbital": {"eV": 4.24, "percent_on_the_guest": 0}}}}, "DD-RSH-CAM": {"moments_and_shares": "Hirshfeld's and Voronoi's, in our DFT code", "nearest_atoms_of_the_replaced_atom_Å": {"O": [1.77, 1.9, 1.94, 2.06, 2.12]}, "by_charge": {"-1": {"is_settled": false, "nearest_atoms_Å": {"O": [1.95, 2.0, 2.02, 2.09, 2.16, 2.21]}, "guest_off_its_site_Å": 0.22, "largest_move_of_a_host_atom_Å": 0.71, "the_cell's_moment_μB": 0, "highest_filled_orbital": {"eV": 0.01, "percent_on_the_guest": 0}, "lowest_empty_orbital": {"eV": 5.02, "percent_on_the_guest": 0}}, "-2": {"is_settled": false, "nearest_atoms_Å": {"O": [2.01, 2.02, 2.07, 2.11, 2.13, 2.17]}, "guest_off_its_site_Å": 0.18, "largest_move_of_a_host_atom_Å": 0.19, "the_cell's_moment_μB": 1, "moment_on_the_guest_μB": 0.01, "highest_filled_orbital": {"eV": -0.13, "percent_on_the_guest": 0}, "lowest_empty_orbital": {"eV": 4.4, "percent_on_the_guest": 1}}, "-3": {"is_settled": false, "nearest_atoms_Å": {"O": [1.98, 2.02, 2.08, 2.13, 2.16, 2.18]}, "guest_off_its_site_Å": 0.12, "largest_move_of_a_host_atom_Å": 0.26, "the_cell's_moment_μB": 0, "highest_filled_orbital": {"eV": -0.05, "percent_on_the_guest": 0}, "lowest_empty_orbital": {"eV": 5.01, "percent_on_the_guest": 0}}}}}, "structure": {"host": {"relaxed_in": "r²SCAN", "relaxed_by": "our DFT code", "cell": {"a": 12.795, "b": 4.893, "c": 5.577, "beta": 104.55}, "sites": [["Nb", "8f", 0.1403, 0.2423, 0.2512], ["O", "4e", 0, 0.1056, 0.25], ["O", "8f", 0.1099, 0.4453, 0.9734], ["O", "8f", 0.2055, 0.07, 0.6279]], "starting_structure": "a measured one from the Crystallography Open Database"}, "defect_in_r²SCAN": {"supercell_vectors_Å": [[6.397, -7.339, 0.03], [-7.823, -2.446, 5.362], [-4.971, -7.339, -5.421]], "the_16_nearest_atoms_from_the_guest_by_charge_Å": {"-1": [["O", -1.83, -0.64, -0.02], ["O", 1.1, -1.45, -0.79], ["O", -0.04, 1.12, -1.64], ["O", 0.0, 1.8, 1.08], ["O", 1.41, 1.37, 0.84], ["O", 0.33, -0.67, 2.07], ["O", -1.06, -1.45, -2.75], ["O", 2.81, -1.15, 1.42], ["Nb", 2.06, 0.21, 2.74], ["Nb", -3.45, 0.13, -0.07], ["O", -0.7, -3.19, 1.15], ["Nb", -0.69, -2.19, 2.66], ["O", -2.83, 1.73, -1.19], ["Nb", 0.73, -2.16, -2.71], ["Nb", 2.77, -2.21, -0.08], ["Nb", 0.58, 2.51, -2.55]], "-3": [["O", -0.04, 0.96, -1.74], ["O", -1.84, -0.79, -0.11], ["O", -0.78, 1.59, 1.03], ["O", 1.04, -1.6, -0.83], ["O", 1.81, 0.93, 0.58], ["O", 0.28, -0.82, 1.96], ["Nb", 2.04, 0.1, 2.58], ["O", 2.8, -1.45, 1.44], ["Nb", -3.46, -0.05, -0.15], ["O", -1.13, -1.63, -2.85], ["O", -2.88, 1.54, -1.3], ["Nb", -0.72, -2.35, 2.56], ["O", 0.98, 3.36, -0.77], ["O", -0.77, -3.35, 1.05], ["Nb", 2.69, -2.4, -0.11], ["Nb", 0.57, 2.34, -2.7]]}}}, "notes": {"on all the methods": ["Charges from −1 to −3 were calculated, in a supercell of 70 atoms whose images lie 9.7 Å apart. There, at one mean-value k-point, away from Γ, VASP relaxed 44 defect structures with PBEsol, and then, with r²SCAN, the best at each charge that the defect held. A relaxation stops, often at its first step in the second functional, once it is predicted to gain under 4 meV more in the first or 8 meV in the second (16 after its first step), and that gain is counted. One that runs out of steps may have up to 50 meV left. The size correction (after Kumagai and Oba) uses a static permittivity of 17 to 58 by axis. Of the structures in PBEsol, 16 began from random distortions, at charges of −1 and −3, and twelve of these came to no usable end. Where PBEsol left other forms near the best there, the lowest few were relaxed in r²SCAN too. That stage found no clearly lower state that is counted.", "This Mg has no valence electron left to give once the defect's charge is −3, so at −1 the further holes are on the host's atoms.", "Only the nearest neighbours are listed, so longer bonds may be left out.", "Every value leaves out spin–orbit coupling, which in r²SCAN hardly changes the host's gap.", "The host was relaxed with its symmetry kept. On a coarser k-mesh that both codes took, VASP's gap with the supercell's PAW files differs from our DFT code's in HSE06 by −0.085 eV (−2.1%), and in DD-RSH-CAM by −0.088 eV (−1.8%). The conduction-band bottom is set by our DFT code's gap, so depths below it from VASP's cells would change by as much against VASP's own.", "DD-RSH-CAM's share of exact exchange comes from the electronic permittivity in r²SCAN, and wasn't made self-consistent. Fitted to the screening in the random-phase approximation on r²SCAN's bands, its inverse range is 1.41 Å⁻¹.", "The search can still miss a lower structure. In 91 settled defects of a random sample, twelve further random starting structures at each charge that they held lowered the least energy at some Fermi level by over 0.1 eV in 11, in r²SCAN's first supercell. The median of those falls was 0.4 eV (17% of the gap), and the largest 1.9 eV. Counting unstable charges too, 27 of 424 states fell by over 0.1 eV. This record's values include no such further random structures.", "To scale any error here, 0.1 eV is 2.5% of this crystal's gap in HSE06. The tests and other runs of ours that the methods' notes cite mostly used earlier builds of the programs."], "on r²SCAN": ["Aligned by the mean electrostatic potential, HSE06's valence-band top lies 0.70 eV below r²SCAN's, and its conduction-band bottom 0.35 eV above r²SCAN's, whose gap is 3.01 eV with the supercell's settings. Unless it is said below, a deep level stays put while those edges move, so its depth changes by that edge's shift.", "With r²SCAN, VASP also relaxed the states that are stable or nearly so in a larger supercell, of 168 atoms whose images lie 12.8 Å apart, and corrected them likewise. That changed their energies by +0.07 eV at −1, +0.11 eV at −2 with the hole trapped and +0.20 eV at −3. The results include those changes, while the structures and the relaxation that follows a capture are the first cell's. Any other charge takes the change of the nearest one that was repeated without a trapped carrier. Counting from the valence-band top, the first cell alone gave (0/−1) not settled; (−1/−3) at 1.23 eV. A still larger cell might move the formation energy by up to as much again, either way.", "The level (−1/−3) takes more than one electron at once, but there the charge −2 lies 0.08 eV higher with its hole self-trapped (and its self-interaction taken out), so near that a negative U isn't shown. It isn't known whether the defect can turn positive.", "At a charge of −3, it has 6 O at 1.98 to 2.15 Å, where Nb had 6 O at 1.80 to 2.22 Å. At a charge of −1, it has 6 O at 1.94 to 2.20 Å, where Nb had 6 O at 1.80 to 2.22 Å, and 2 O atoms have moved 0.5 to 0.7 Å off their sites, and two O have formed a bond of 1.50 Å.", "The following capture's numbers are only for information, and aren't settled, since one of its two states is never stable. At a charge of −2 the defect can capture an electron from the conduction-band bottom, which frees 2.85 eV. The atoms then move, by 2.9 amu^½ Å in mass-weighted distance, and give 1.41 eV to phonons, so the emission peaks at 1.44 eV. Of that relaxation, 0.38 eV is the correction for the cell's size, mostly for the ions' polarisation beyond it. The motion and its forces are only those within the cell. By the forces that set off that motion, the phonons' mean energy is 59 meV, and so the Huang–Rhys factor is 24. That makes the band 0.68 eV wide at half its height in the cold, and 0.75 eV at 300 K. The two states' parabolas cross 0.37 eV up, which is the classical barrier to capture without light. Any error in HSE06's gap passes into these energies. This capture is at the level (−2/−3), 1.21 eV above the valence-band top and 2.85 eV below the conduction-band bottom. That isn't among the levels above, since the state at a charge of −2 misses being stable by 0.08 eV where it comes nearest. In that state the hole traps itself. 71% of its orbital is on one O, with 7% on another O nearby. The first O's bond to Nb, of 1.79 Å, lengthens by 0.22 Å, and its bond to Mg, of 1.98 Å, lengthens by 0.02 Å.", "These further numbers aren't settled. With a calculated band mass of 3.9 free-electron masses, a hydrogen-like model would bind the hole at a charge of 0 by roughly 0.054 eV.", "No charge more positive than −1 was calculated. The defect may rearrange again to take more carriers, so which of those are stable isn't known.", "These numbers aren't settled, and are only for information. With the Fermi level at the valence-band top, the formation energy came out at 6.62 eV or less at a charge of 0. A bound isn't a run's energy, but that of the next charge with a weakly bound carrier added.", "With the Fermi level at the valence-band top, the formation energy is 8.05 eV at a charge of −2. By these runs that charge is never stable.", "O₂ is taken as no richer than at 1000 K and 1 bar, and all else is at 0 K. With the Fermi level less than 0.97 eV below the conduction-band bottom its energy is below zero, so it would form until it had pushed the Fermi level back.", "In such a compound of Nb, HSE06's gap may be too wide as well as too narrow, and the levels' depths err with it. The edges' error also passes into the formation energies of charged states, and of those with a shallow or localised carrier.", "The chemical potentials rest on energies at 0 K in r²SCAN, by our DFT code, of the elements, the host and any competing phases, each relaxed within its symmetry and searched for lower magnetic states in small cells. Those phases were picked from lists of known and predicted crystals by earlier calculations and learned potentials' estimates, so one may have been missed. Unmeasured cells that seem to be only the host with a little of the guest weren't counted.", "Between the charges −1 and −3 this Mg's Bader charge changes by only 0.01 e, so the carriers that make that difference probably lie mostly on the host's atoms."], "on HSE06": ["Our DFT code then relaxed the perfect cell and three of the defect's structures in HSE06, on the same lattice. The perfect cell's atoms moved by up to 0.11 Å, which gained 1.05 eV, and the defect's structures were given the same moves beforehand. The valence-band top and the gap of 4.08 eV are HSE06's by our DFT code for the crystal's own cell, whose atoms were relaxed likewise, but on a k-mesh and with its symmetry kept. That widened the gap by 0.02 eV.", "The study in r²SCAN has these doubts. No charge more positive than −1 was calculated. The defect may rearrange again to take more carriers, so which of those are stable isn't known. The hybrid started only from its structures, so a level beside a charge of 0 isn't settled here either.", "At each structure's end our DFT code searched for a lower electronic state, with the net spin free. The atoms were held in that search, so it can miss a state that is lower only once they have moved. For the states that count it found none more than 0.03 eV lower.", "With r²SCAN, VASP also relaxed the states that are stable or nearly so in a larger supercell, of 168 atoms whose images lie 12.8 Å apart, and corrected them likewise. That changed their energies by +0.07 eV at −1, +0.11 eV at −2 and +0.20 eV at −3. HSE06 wasn't run in that cell, and its energies at those charges are given the same changes. Any other charge takes the change of the nearest one that was repeated without a trapped carrier. Where its own hole is spread and not trapped, that state takes the change of the one without it.", "As the Fermi level rises through the gap, the defect's charge seems to go from 0 to −1, then −2, then −3. (0/−1) isn't settled: at a charge of 0, its hole might trap itself in so polar a crystal, and no distortion that would trap it was calculated. (−1/−2) lies 1.27 eV above the valence-band top and 2.81 eV below the conduction-band bottom. (−2/−3) lies 1.43 eV above the valence-band top and 2.65 eV below the conduction-band bottom. It isn't known whether the defect can turn positive.", "Counting from the valence-band top, the study from r²SCAN's energies, in HSE06's gap of 4.06 eV on r²SCAN's structure, has (0/−1) not settled; (−1/−3) at 1.29 eV. Not all of that study's levels are settled.", "At a charge of −3, it has 6 O at 1.99 to 2.16 Å, where Nb had 6 O at 1.76 to 2.22 Å. At a charge of −2, with one unpaired electron and 82% of the atoms' spin on one O, it has 6 O at 2.02 to 2.16 Å, where Nb had 6 O at 1.76 to 2.22 Å. At a charge of −1, it has 6 O at 1.95 to 2.22 Å, where Nb had 6 O at 1.76 to 2.22 Å, and 2 O atoms have moved 0.6 to 0.7 Å off their sites, and two O have formed a bond of 1.45 Å.", "The defect's own relaxation in HSE06 gained 0.20 eV at −1, 0.12 eV at −2 and 0.14 eV at −3.", "At a charge of −2 the defect can capture an electron from the conduction-band bottom, which frees 2.65 eV. The atoms then move, by 3.2 amu^½ Å in mass-weighted distance, and give 1.93 eV to phonons, so the emission peaks at 0.73 eV. Of that relaxation, 0.34 eV is the correction for the cell's size, mostly for the ions' polarisation beyond it. The motion and its forces are only those within the cell. By the forces that set off that motion, the phonons' mean energy is 56 meV, and so the Huang–Rhys factor is 35. That makes the band 0.77 eV wide at half its height in the cold, and 0.87 eV at 300 K. The two states' parabolas cross 0.07 eV up, which is the classical barrier to capture without light. Any error in HSE06's gap passes into these energies. Stiff modes rule the phonons' mean energy, so the Huang–Rhys factor is a lower bound. By these energies so much of what the capture frees goes to phonons that it would hardly give light, so its peak and width are only for information. This hybrid's light, as it's calculated here, wasn't checked against measurement.", "The charge −2 is stable by only 0.08 eV, which is within this method's error, so it may not be stable at all. In such a compound of Nb, HSE06's gap may be too wide as well as too narrow, and the levels' depths err with it.", "The search can miss holes that are trapped on separate anions, and the hybrid was given a further start for them only where its notes say so, on one choice of atoms. So a state with several holes may lie lower than any here, by some tenths of an eV or more, which would move or add levels on the valence band's side."], "on DD-RSH-CAM": ["Our DFT code then relaxed the perfect cell and four of the defect's structures in DD-RSH-CAM, on the same lattice. The perfect cell's atoms moved by up to 0.15 Å, which gained 1.89 eV, and the defect's structures were given the same moves beforehand. The valence-band top and the gap of 4.82 eV are DD-RSH-CAM's by our DFT code for the crystal's own cell, whose atoms were relaxed likewise, but on a k-mesh and with its symmetry kept. That hardly changed the gap. DD-RSH-CAM's share of exact exchange falls from 100% at short range to 18% at long range, which is the inverse of the crystal's electronic permittivity, and is half way between at 0.3 Å. Where a band edge is made of d levels whose shell isn't full, DD-RSH-CAM's gap can be far too wide: by 1 to 3 eV in the monoxides from MnO to NiO (Liu et al., 2020, J. Phys.: Condens. Matter 32, 015502). In our tests it is 0.7 eV too wide in TiO₂, whose shell is empty, and in LiCoO₂, whose cobalt has no moment, it is 6.5 eV where HSE06 gives 4.2.", "The study in r²SCAN has these doubts. No charge more positive than −1 was calculated. The defect may rearrange again to take more carriers, so which of those are stable isn't known. But for a further hole, the hybrid started only from its structures, so a level beside a charge of 0 isn't settled here either.", "At each structure's end our DFT code searched for a lower electronic state, with the net spin free. The atoms were held in that search, so it can miss a state that is lower only once they have moved. For the states that count it found none more than 0.03 eV lower.", "At a charge of −1 the defect was also relaxed from this hybrid's state at a charge of −2, with a further hole put on another O nearby, which gave no clearly lower state with that hole trapped.", "With r²SCAN, VASP also relaxed the states that are stable or nearly so in a larger supercell, of 168 atoms whose images lie 12.8 Å apart, and corrected them likewise. That changed their energies by +0.07 eV at −1, +0.11 eV at −2 and +0.20 eV at −3. DD-RSH-CAM wasn't run in that cell, and its energies at those charges are given the same changes. Any other charge takes the change of the nearest one that was repeated without a trapped carrier. Where its own hole is spread and not trapped, that state takes the change of the one without it.", "As the Fermi level rises through the gap, the defect's charge seems to go from 0 to −1, then −2, then −3. (0/−1) isn't settled: at a charge of 0, its hole might trap itself in so polar a crystal, and no distortion that would trap it was calculated. (−1/−2) lies 1.65 eV above the valence-band top and 3.17 eV below the conduction-band bottom. (−2/−3) lies 2.23 eV above the valence-band top and 2.58 eV below the conduction-band bottom. It isn't known whether the defect can turn positive.", "Counting from the valence-band top, the study from r²SCAN's energies, in HSE06's gap of 4.1 eV, has (0/−1) not settled; (−1/−3) at 1.29 eV. That puts (−1/−3) 2.77 eV below HSE06's conduction-band bottom. Not all of that study's levels are settled.", "At a charge of −3, it has 6 O at 1.98 to 2.18 Å, where Nb had 6 O at 1.75 to 2.21 Å. At a charge of −2, with one unpaired electron and 85% of the atoms' spin on one O, it has 6 O at 2.01 to 2.17 Å, where Nb had 6 O at 1.75 to 2.21 Å. At a charge of −1, it has 6 O at 1.95 to 2.21 Å, where Nb had 6 O at 1.75 to 2.21 Å, and 2 O atoms have moved 0.6 to 0.7 Å off their sites, and two O have formed a bond of 1.43 Å.", "The defect's own relaxation in DD-RSH-CAM gained 0.31 eV at −1, 0.17 eV at −2 and 0.21 eV at −3.", "At a charge of −2 the defect can capture an electron from the conduction-band bottom, which frees 2.58 eV. The atoms then move, by 3.3 amu^½ Å in mass-weighted distance, and give 2.12 eV to phonons, so the emission peaks at 0.47 eV. Of that relaxation, 0.38 eV is the correction for the cell's size, mostly for the ions' polarisation beyond it. The motion and its forces are only those within the cell. By the forces that set off that motion, the phonons' mean energy is 56 meV, and so the Huang–Rhys factor is 38. That makes the band 0.81 eV wide at half its height in the cold, and 0.91 eV at 300 K. The two states' parabolas cross 0.03 eV up, which is the classical barrier to capture without light. Any error in DD-RSH-CAM's gap passes into these energies. Stiff modes rule the phonons' mean energy, so the Huang–Rhys factor is a lower bound. By these energies so much of what the capture frees goes to phonons that it would hardly give light, so its peak and width are only for information. This hybrid's light, as it's calculated here, wasn't checked against measurement.", "The search can miss holes that are trapped on separate anions, and the hybrid was given a further start for them only where its notes say so, on one choice of atoms. So a state with several holes may lie lower than any here, by some tenths of an eV or more, which would move or add levels on the valence band's side."]}, "run_times": ["HSE06 single point, with a search for lower states, in our DFT code, 2 runs (70 atoms): 138 to 511 s each on 8 vCPUs (AMD EPYC, Intel Xeon).", "HSE06 relaxation, with a search for lower states, in our DFT code, 4 runs (70 atoms): 240 to 652 s each on 8 vCPUs (AMD EPYC).", "HSE06 band edges of the host in our DFT code (14 atoms): 23 s on 16 vCPUs (AMD EPYC).", "HSE06 relaxation of the host's own cell in our DFT code (14 atoms): 71 s on 8 vCPUs (AMD EPYC).", "HSE06 band edges of the host in our DFT code (14 atoms): 105 s on 8 vCPUs (Intel Xeon).", "DD-RSH-CAM single point, with a search for lower states, in our DFT code, 2 runs (70 atoms): 212 to 468 s each on 8 vCPUs (AMD EPYC).", "DD-RSH-CAM relaxation, with a search for lower states, in our DFT code, 5 runs (70 atoms): 787 to 2,329 s each on 8 vCPUs (AMD EPYC, Intel Xeon).", "DD-RSH-CAM band edges of the host in our DFT code (14 atoms): 26 s on 16 vCPUs (AMD EPYC).", "DD-RSH-CAM relaxation of the host's own cell in our DFT code (14 atoms): 243 s on 8 vCPUs (Intel Xeon).", "DD-RSH-CAM band edges of the host in our DFT code (14 atoms): 176 s on 8 vCPUs (Intel Xeon).", "HSE06 single point of a reference in our DFT code, 2 runs (1 to 2 atoms): 20 to 24 s each on 8 vCPUs (AMD EPYC).", "r²SCAN single point, with a search for lower states, in our DFT code, 3 runs (70 atoms): 58 to 217 s each on 8 vCPUs (AMD EPYC, Intel Xeon).", "r²SCAN single point of a reference in our DFT code, 2 runs (1 to 2 atoms): 4 to 5 s each on 8 vCPUs (AMD EPYC)."]}